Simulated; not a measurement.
{"formula": "KH2PO4", "space_group": "P-1", "property": "refractive index and optical absorption", "method": {"name": "r²SCAN by independent particles, moved to HSE06's gap, without excitons, local fields, phonons or spin–orbit coupling", "program": "dft", "known_error": "In our tests on 54 crystals with direct gaps over 1.2 eV, it missed the refractive index measured below the gap by 3% on average, while Abbe numbers were about a quarter too high, and absorption near the edge was often only half the measured."}, "notes": ["The onsets share the error of HSE06's gap. In our tests on 19 crystals other than halides to which it gave over 6 eV, HSE06 missed the measured gap, mostly an edge of absorption, by 0.65 eV on average, and was usually too narrow.", "The remaining notes are on the crystal's structure and ground state.", "The gap in r²SCAN is typically 20 to 30% too narrow, by our tests."], "structure": {"cell": {"a": 7.127, "b": 7.342, "c": 7.441, "alpha": 88.03, "beta": 86.87, "gamma": 87.86}, "sites": [["K", "2i", 0.0704, 0.3204, 0.6922], ["K", "2i", 0.3576, 0.252, 0.2044], ["H", "1a", 0, 0, 0], ["H", "1h", 0.5, 0.5, 0.5], ["H", "2i", 0.2715, 0.6287, 0.0058], ["H", "2i", 0.2812, 0.9161, 0.5165], ["H", "2i", 0.3535, 0.066, 0.7987], ["P", "2i", 0.1153, 0.7762, 0.7939], ["P", "2i", 0.4263, 0.7464, 0.3036], ["O", "2i", 0.0072, 0.6909, 0.6539], ["O", "2i", 0.0108, 0.1545, 0.0449], ["O", "2i", 0.239, 0.9311, 0.7147], ["O", "2i", 0.2529, 0.6201, 0.8735], ["O", "2i", 0.3052, 0.6192, 0.2126], ["O", "2i", 0.3111, 0.9159, 0.3796], ["O", "2i", 0.4324, 0.1684, 0.8433], ["O", "2i", 0.4635, 0.3455, 0.5441]], "relaxed_in": "r²SCAN", "starting_structure": "a calculated one from the Materials Project"}, "values": {"refractive_index_at_long_wavelengths": 1.51, "electronic_permittivity": 2.28, "refractive_index_at_589_nm": 1.52, "refractive_index_at_589_nm_by_polarisation": {"at 27° from a": 1.49, "at 46° from c": 1.52, "at 44° from c": 1.55}, "birefringence_at_long_wavelengths": 0.052, "birefringence_at_589_nm": 0.054, "abbe_number": 87, "onset_of_direct_absorption_at_1_per_μm_eV": 8.39, "onset_above_band_gap_eV": 1.27, "onset_of_direct_absorption_at_10_per_μm_eV": 9.07, "direct_absorption_at_589_nm_per_μm": 0, "efficiency_of_an_ideal_solar_cell_0.5_μm_thick_by_direct_absorption_percent": 0.0}, "measured": ["Measured on KH2PO4 (I-42d): electronic permittivity 2.16 (single crystal, at 500 nm, along c, square of index near 500 nm, not long-wavelength limit).", "Measured on KH2PO4 (I-42d): electronic permittivity 2.28 (single crystal, at 500 nm, in the basal plane, square of index near 500 nm, not long-wavelength limit).", "Measured on KH2PO4 (I-42d): refractive index 1.51 (single crystal, n0).", "Measured on KH2PO4 (I-42d): refractive index 1.51 (at 546.1 nm).", "Measured on KH2PO4 (I-42d): refractive index 1.5 (at 500 nm, 298 K).", "Measured on KH2PO4 (I-42d): size of the birefringence 0.04.", "Measured on KH2PO4 (I-42d): size of the birefringence 0.034 (single crystal, at 1064 nm)."], "ground_state": {"method": "r²SCAN", "program": "dft", "energy_above_hull_meV_per_atom": 7, "magnetic_order": "none"}, "notes_on_the_results": {"notes": ["Every transition is moved up by 1.13 eV, which makes the least direct gap 7.12 eV, as in HSE06. That is also its band gap, to within 0.02 eV.", "The transition across r²SCAN's least direct gap, at Γ, is weak: its Kane energy 2|p|²/m is 0.06 eV, as a mean over polarisations. The first transition at that point whose mean Kane energy is 1 eV or more lies 1.54 eV higher.", "Direct absorption that is under 1 per μm, but can still matter in a thick piece, begins at the least direct gap of 7.12 eV.", "Some polarisation reaches 1 per μm at 8.25 eV, and at 8.62 eV all of them do, a spread of 0.37 eV. The first polarisation lies at 32° from b and the last at 35° from a, 88° apart.", "Up to 14 eV, the mean ε₂, smoothed, has a peak of 2.3 at 12.5 eV.", "The remaining notes are on the crystal's structure and ground state.", "The crystal lies 7 meV per atom above another structure of this formula, a measured one (COD 1008175) in space group Fdd2."]}, "run_times": {"this_property": ["HSE06 single point with band energies (32 atoms, 16 k-points, bands at 1 k-point): 26 s on 16 vCPUs (AMD EPYC).", "r²SCAN single point with independent-particle optics, 2 runs (32 atoms, 48 k-points): 17 s (1 k-point for the optics, 62 empty bands) and 4.6 min (93 empty bands) on 16 vCPUs (AMD EPYC).", "Together these used 85 vCPU-minutes."]}}